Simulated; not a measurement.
{"formula": "InAs", "space_group": "F-43m", "property": "sound speeds, the Debye temperature, and rough estimates of the thermal conductivity", "method": {"name": "Christoffel's equation for sound, starting from the crystal as relaxed in BEEF-vdW", "program": "VASP 6.6.1", "run_in": "BEEF-vdW", "by_quantity": ["Debye temperature, longitudinal speed of sound, transverse speed of sound: BEEF-vdW, from the elastic constants"], "in_general": "The elastic constants, from strained cells in the ground state's own method, give the speeds and the Debye temperature. Cahill's model gives the conductivity of a glass, and Slack's formula a rough one for the crystal, with no scattering calculated and the anharmonicity guessed from Poisson's ratio. In our test on 51 measured crystals, with r²SCAN's elastic constants, Slack's was typically off by a factor of 2.6, either way. The ground state's own program gives the stresses. Our own scripts fit the elastic constants to them, and apply the published formulas."}, "structure": {"cell": {"a": 6.231}, "sites": [["In", "4a", 0, 0, 0], ["As", "4c", 0.25, 0.25, 0.25]], "relaxed_in": "BEEF-vdW", "starting_structure": "a measured one from the Crystallography Open Database"}, "values": {"longitudinal_sound_speed_of_a_polycrystal_in_km/s": 3.85, "shear_sound_speed_of_a_polycrystal_in_km/s": 2.16, "Debye_mean_of_the_sound_speeds_in_km/s": 2.38, "highest_sound_speed_in_any_direction_in_km/s": 4.11, "lowest_sound_speed_in_any_direction_in_km/s": 1.75, "acoustic_impedance_of_a_polycrystal_in_MRayl": 20.1, "Debye_temperature_from_the_elastic_constants_in_K": 228, "least_lattice_thermal_conductivity_at_300_K_by_Cahill's_model_in_W/(m_K)": 0.45, "lattice_thermal_conductivity_at_300_K_by_Slack's_formula_in_W/(m_K)": null}, "notes_on_the_results": {"notes": ["Sound, from the elastic constants by VASP's BEEF-vdW: in a polycrystal 3.85 km/s lengthwise and 2.16 in shear, from a bulk modulus of 45.0 GPa, a shear modulus of 24.3 GPa and a density of 5.21 g/cm³. Its acoustic impedance is 20.1 MRayl.", "The three waves' speeds in km/s are 3.57, 2.48 and 2.48 along a. Over all directions they range from 1.75 to 4.11.", "Debye temperature: 228 K, from a mean speed of 2.38 km/s, which is over the single crystal's directions and weights the slowest waves most.", "Cahill's model gives 0.45 W/(m K) at 300 K for the conductivity that its lattice would have as a glass, which is roughly the least that it could have.", "In BEEF-vdW it is a metal, whose electrons carry and scatter heat, so Slack's estimate is left out."]}, "run_times": {"this_calculation": ["The learned potential PET-OMat, finite-difference Hessian to precondition DFT's relaxation, 2 runs (2 atoms): 9 s each on 4 vCPUs (AMD EPYC).", "VASP, BEEF-vdW relaxation in a fixed cell for the elastic constants, 2 runs (2 atoms, 19×19×19 k-mesh, 3 steps): 6.5 to 6.9 min each on 16 vCPUs (AMD EPYC).", "Together these used 3.6 vCPU-hours."]}}